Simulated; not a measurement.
{"formula": "SmScO3", "space_group": "Pnma", "property": "the electronic and static permittivities, Born charges and optical vibrations at Γ", "method": {"name": "the dielectric response, starting from the crystal as relaxed in BLYP", "program": "our DFT code", "run_in": "BLYP", "as_run": ["Our DFT code calculated the response to a field and the vibrations at Γ by perturbation theory in BLYP, for the relaxed crystal."], "by_quantity": ["birefringence: BLYP, of the electrons alone, at long wavelengths; in size", "refractive index: BLYP, of the electrons alone, at long wavelengths"], "in_general": "Perturbation theory gives the electronic permittivity and, except in most magnets, the Born charges. Where it can't take the ground state's functional, another stands in. Harmonic vibrations give the ions' part. Against measurements, r²SCAN's electronic permittivity was typically 5% off (HSE06's 2%), at worst 31% high or 66% low, and the top frequency 3%. Across 120 crystals, r²SCAN's static permittivity was typically 4% off below 20, and 21% above. Our DFT code gives the electrons' response and force constants. A repeat uses VASP. Our own scripts take slopes where runs give only forces or Berry phases, impose symmetry and sum rules, find the modes, and apply Gonze and Lee's formulas.", "caveats": ["Our PAW files hold the 4f electrons of Sm in the core, as those of a trivalent ion, so its 4f moments and levels are left out unless a method treats that shell by name."]}, "notes": ["Our DFT code calculated the response to a field and the vibrations at Γ by perturbation theory in BLYP, for the relaxed crystal."], "values": {"electronic_permittivity": 4.73, "static_permittivity": 29.2, "refractive_index": 2.175, "birefringence": 0.062, "lowest_optical_vibration_at_Γ_in_cm⁻¹": 82, "highest_vibration_at_Γ_without_the_longitudinal_shift_in_cm⁻¹": 621, "highest_vibration_at_Γ_with_the_longitudinal_shift_in_cm⁻¹": 630}, "structure": {"cell": {"a": 5.856, "b": 8.123, "c": 5.596}, "sites": [["Sm", "4c", 0.0588, 0.25, 0.4823], ["Sc", "4a", 0, 0, 0], ["O", "4c", 0.4521, 0.25, 0.6186], ["O", "8d", 0.1979, 0.5625, 0.6965]], "relaxed_in": "BLYP", "starting_structure": "a measured one from the Crystallography Open Database"}, "notes_on_the_results": {"notes": ["Electronic permittivity ε∞, with the ions held: 4.80 along a, 4.57 along b and 4.83 along c, with a mean of 4.73. Well below the gap and above the vibrations, the mean gives a refractive index of 2.175, and the birefringence is 0.062.", "Born charges in e, as means over directions: Sm +3.90 (principal values +3.55, +3.88 and +4.27), Sc +4.05, O1 −2.66 (principal values −3.09, −2.92 and −1.97), O2 −2.64 (principal values −3.33, −2.47 and −2.13).", "Static permittivity, with the ions free and the cell held: 25.7 along a, 32.2 along b and 29.8 along c, with a mean of 29.2. Of the 24.5 that the ions add to the mean, 5.23 comes from the vibration at 122 cm⁻¹ (kinetic energy 69% O, 21% Sm and 10% Sc), 4.02 from that at 158 cm⁻¹ (55% O, 30% Sm and 15% Sc) and 2.64 from that at 259 cm⁻¹ (76% Sc and 23% O). The lowest vibration that adds 0.1 or more is at 94 cm⁻¹ (82% Sm and 14% Sc), and adds 0.22. The polar vibrations' mean frequency, weighted by what each adds and taken over inverse squares, is 176 cm⁻¹.", "Optical vibrations at Γ, without the longitudinal shift, run from 82 to 621 cm⁻¹, and number 57. The lowest one's kinetic energy is 78% Sm and 16% O, and the highest one's 100% O. With the field that a long polar wave brings, the highest frequency in any direction is 630 cm⁻¹, and that vibration's kinetic energy is 76% O and 19% Sc."]}, "run_times": {"this_calculation": ["Our DFT code, BLYP DFPT Γ-point phonons, permittivity and Born charges with their ground state (20 atoms, 36 k-points, 144-point k-mesh for the field's response in a reduced basis): 3.3 min on 16 vCPUs (Intel Xeon)."]}}